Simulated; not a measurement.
{"formula": "KNpSn2Cl8", "space_group": "P-1", "property": "relaxed structure and formation energy", "method": {"name": "r²SCAN+rVV10", "program": "dft", "known_error": "On compounds of Pa to Cm in our tests, with or without rVV10, it missed over 50 measured formation enthalpies by 0.07 to 0.08 eV per atom and 147 volumes by 2.2% on average."}, "notes": ["A learned potential took the relaxation's first steps, and DFT finished it. No distortion of lower symmetry was looked for, except any that an order of spins or orbitals brings, so the crystal may be unstable against one.", "The values with spin–orbit coupling rest on a further run, with no atom moved and the spins started along c. All the others leave it out. With Pa to Cm we haven't tested the coupling's effect on the formation energy against measurement, and it can differ much between functionals and between programs.", "The hull is built from a list of measured and predicted phases of these elements, in the same method. Most of those were relaxed by a learned potential and then loosely by DFT, which in a few left the potential's cell as it was.", "In our tests the cohesive energies of Th to Cm missed by up to 1 eV per atom.", "A label such as Cl1 counts that element's sites, in the structure's order.", "The formation energy is relative to bcc K, α-Np, grey Sn and Cl₂ molecules.", "Our list of phases has no other structure of this formula, so none was compared.", "A partly filled 5f shell has several states in r²SCAN, and a calculation can end in one that is up to 0.1 eV per atom above the lowest, with another gap and another ranking of the magnetic orders.", "The moments on neptunium are the spins alone, without the orbital moment, which opposes the spin and is usually as large or larger. The real moments on neptunium, and their order, may be quite different, or they may vanish.", "Neptunium has no stable isotope, so this crystal is radioactive.", "With spin–orbit coupling a gap in r²SCAN+rVV10 is usually too narrow, so it needn't be nearer the real one than the gap without.", "r²SCAN+rVV10 can choose the wrong magnetic order, or give one to a crystal that really has none."], "caution": "Some of these results are doubtful; see the notes after them.", "values": {"formation_energy_eV_per_atom": -1.776, "energy_above_hull_meV_per_atom": 78, "cohesive_energy_eV_per_atom": 3.71, "band_gap_eV": 1.89, "gap_is_direct": false, "least_direct_gap_eV": 1.92, "density_g_per_cm3": 3.61, "volume_Å3_per_atom": 30.56, "magnetic_order": "ferromagnetic", "kind_of_order_is_decided_in_this_method": false, "net_moment_μB_per_formula_unit": 4.0, "formation_energy_with_spin_orbit_eV_per_atom": -1.751, "band_gap_with_spin_orbit_eV": 1.75, "dimensions_of_bonding": 3, "is_polar": false, "nearest_neighbours_Å": {"Sn–Cl": 2.53, "Np–Cl": 2.74, "K–Cl": 3.06}, "neighbours": {"K": "6 Cl (2 at 3.06, 2 at 3.08 and 2 at 3.10 Å) [KCl₆ octahedron, angles 71 to 109°]", "Np": "6 Cl (2 at 2.74, 2 at 2.75 and 2 at 2.77 Å) [NpCl₆ octahedron, angles 82 to 98°]", "Sn": "6 Cl at 2.53 to 3.28 Å", "Cl1 and Cl3": "1 Np at 2.74 to 2.75 Å, 1 Sn at 2.83 to 2.84 Å and 1 K at 3.08 to 3.10 Å", "Cl2": "2 Sn at 2.69 and 3.28 Å and 1 Np at 2.77 Å", "Cl4": "2 Sn at 2.53 and 3.11 Å and 1 K at 3.06 Å"}, "lowest_mixture_of_other_formulas": [{"formula": "KSn2Cl5", "space_group": "I4/mcm", "share_of_atoms": 0.667, "formation_energy_eV_per_atom": -1.514, "structure_is_from": "the Materials Project"}, {"formula": "NpCl3", "space_group": "P6_3/m", "share_of_atoms": 0.333, "formation_energy_eV_per_atom": -2.533, "structure_is_from": "the Materials Project"}], "energy_above_that_mixture_meV_per_atom": 78}, "structure": {"cell": {"a": 5.991, "b": 6.734, "c": 9.124, "alpha": 86.24, "beta": 86.74, "gamma": 89.69}, "sites": [["K", "1a", 0, 0, 0], ["Np", "1b", 0, 0, 0.5], ["Sn", "2i", 0.5287, 0.4998, 0.2428], ["Cl", "2i", 0.2211, 0.8179, 0.2742], ["Cl", "2i", 0.2545, 0.3438, 0.4634], ["Cl", "2i", 0.2762, 0.8818, 0.7207], ["Cl", "2i", 0.26, 0.3692, 0.0676]], "relaxed_in": "r²SCAN+rVV10", "before_relaxation": {"source": "a calculated one from the Alexandria database", "space_group": "P-1", "cell": {"a": 6.594, "b": 6.85, "c": 8.971, "alpha": 87.9, "beta": 88.78, "gamma": 88.51}, "sites": [["K", "1a", 0, 0, 0], ["Np", "1b", 0, 0, 0.5], ["Sn", "2i", 0.4958, 0.4885, 0.247], ["Cl", "2i", 0.2182, 0.8182, 0.2804], ["Cl", "2i", 0.2494, 0.3171, 0.4647], ["Cl", "2i", 0.2542, 0.8617, 0.72], ["Cl", "2i", 0.282, 0.3593, 0.0358]]}}, "notes_on_the_results": {"notes": ["Through its 6 Cl, Np shares corners with 8 Sn. Through its 6 Cl, Sn shares edges with 2 Sn, and corners with 4 Np. That count leaves out K.", "The magnetic order is undecided, since the lowest states are too close to rank with confidence.", "The magnetic order is in doubt, since the runs that ranked the orders may have filled the orbitals differently.", "The band gap is indirect, from a point near k = (−0.17, 0.33, 0.42) to the zone-boundary point k = (0.5, 0, 0.5). Both edges of the gap belong to the majority spin. The least direct gap within one spin lies at a point near k = (−0.22, 0.33, 0.5). r²SCAN puts the filled 5f levels of neptunium too high and the empty ones too low, so the real gap may be much wider than r²SCAN's, as it was by 1.5 to 2 eV in our tests of three dioxides. Here k is in the reciprocal axes of the conventional cell."]}, "run_times": {"relaxation_and_ground_state": ["The learned potential PET-OMat, first guess at the structure, which DFT may not use (12 atoms): 8 s on 4 vCPUs (Intel Xeon).", "r²SCAN+rVV10 single point, 21 runs (spin-polarised): from 13 s (12 atoms, 24 k-points, light settings) to 9.6 min (24 atoms, 60 k-points) on 16 vCPUs, summing to 38 min.", "r²SCAN+rVV10 single point, 2 runs (48 atoms, 48 k-points, spin-polarised): 15 to 24 min each on 32 vCPUs (Intel Xeon).", "r²SCAN+rVV10 relaxation, with its SCF unconverged, 3 runs (spin-polarised): from 1.9 min (12 atoms, 24 k-points) to 11 min (48 atoms, 8 k-points) on 16 vCPUs (Intel Xeon), summing to 21 min.", "r²SCAN+rVV10 relaxation, 2 runs (12 atoms, 24 k-points, spin-polarised): 2.7 min (2 steps) and 20 min (20 steps) on 16 vCPUs (Intel Xeon).", "r²SCAN+rVV10 relaxation (48 atoms, 8 k-points, spin-polarised, 2 steps): 8.6 min on 32 vCPUs (Intel Xeon).", "r²SCAN+rVV10 single point, with its SCF unconverged (48 atoms, 48 k-points, spin-polarised): 9.8 min on 16 vCPUs (AMD EPYC).", "r²SCAN+rVV10 single point with band energies, 3 runs (12 atoms, spin-polarised): from 2.2 min (18 k-points, bands at 17 k-points) to 5.5 min (112 k-points, bands at 69 k-points) on 16 vCPUs, summing to 11 min.", "r²SCAN+rVV10+SOC single point with band energies, 2 runs (12 atoms, 18 k-points): 7.4 min (bands at 17 k-points) and 22 min (with a search for the band edges over many further k-points) on 16 vCPUs (Intel Xeon).", "Together these used 61 vCPU-hours."]}}